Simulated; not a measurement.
{"formula": "BiTeCl", "space_group": "P6_3mc", "property": "the band gap in LAK, TASK, mTASK or HLE17, semilocal stand-ins for a hybrid", "method": {"name": "a meta-GGA made for gaps, starting from the crystal as relaxed in r²SCAN+rVV10", "program": "VASP 6.6.1", "settings": {"functional": "mTASK"}, "run_in": "mTASK", "in_general": "Each meta-GGA is self-consistent on the ground state's structure and magnetic order, without spin–orbit coupling. Against measured gaps, our mean signed errors for s–p semiconductors and for insulators over 4.5 eV were: TASK +0.1 and −0.5 eV, mTASK +0.4 and +0.5, LAK −0.2 and −2.4, HLE17 −0.3 and −1.7, and r²SCAN −0.6 and −2.5. All were low for oxides with empty d shells, and TASK averaged −0.7 in oxides and fluorides. VASP gives the levels, and our own scripts find the band edges. Any check in GPAW calls Libxc through a wrapper of our own for LAK and HLE17, and makes some of its PAW files afresh.", "caveats": ["With Tl, Pb or Bi, mTASK's gaps lay 1.0 eV over the measured ones on average in our six tests, partly for want of spin–orbit coupling."]}, "notes": ["With Tl, Pb or Bi, mTASK's gaps lay 1.0 eV over the measured ones on average in our six tests, partly for want of spin–orbit coupling."], "structure": {"cell": {"a": 4.257, "c": 12.628}, "sites": [["Bi", "2b", "1/3", "2/3", 0], ["Te", "2b", "1/3", "2/3", 0.3619], ["Cl", "2a", 0, 0, 0.1324]], "relaxed_in": "r²SCAN+rVV10", "starting_structure": "a calculated one from the Materials Project"}, "values": {"band_gap_in_mTASK_in_eV": 2.32, "excess_of_the_least_direct_gap_over_the_band_gap_in_mTASK_in_eV": 0.02}, "notes_on_the_results": {"notes": ["Band gap in mTASK, by VASP, on the structure that r²SCAN+rVV10 gave: 2.32 eV, indirect, from a point near k = (0.03, 0.03, 0) to Γ. At their nearest, the two edges' k-points lie 0.09 Å⁻¹ apart. The least direct gap is 2.34 eV, at Γ. Here k is in the reciprocal axes of the conventional cell.", "Band gap in r²SCAN+rVV10 itself, by our DFT code in the ground state: 1.51 eV, indirect, from a point near k = (0.03, 0.02, 0) to Γ."]}, "run_times": {"this_calculation": ["VASP, mTASK ground state and band-edge search (6 atoms, 54 k-points): 2.0 min on 16 vCPUs (AMD EPYC)."]}}